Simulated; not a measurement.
{"material": "amorphous Ga₀.₈Si₀.₂O₁.₁₆N₀.₂₉ on monolayer MoTe₂", "family": "amorphous insulators on monolayer channels", "design": {"channel": "MoTe2", "host": "Ga", "guest": "Si", "share": 0.2, "nitrogen": 0.2}, "what": "one cell of amorphous Ga₀.₈Si₀.₂O₁.₁₆N₀.₂₉", "formula": "Ga41N15O59Si10", "method": "Quenched from the melt with the learned potential PET-MAD, which also gave the vibrations, and relaxed with its cell in r²SCAN (our DFT code). The gap with vibrations is from one snapshot, so its difference from the gap at rest is noisy. A gap is at Γ. It passes over one filled level for every 20 anions, and up to as many empty ones that are spread over fewer than ten atoms. The optical permittivity is from r²SCAN in VASP.", "check_against_measurements": {"summary": "This method failed its check, against 20 barriers for holes by photoemission on MoS₂ and WS₂ of one or more layers. A change of insulator was 1.31 eV off (root mean square), where 0.5 was allowed and predicting no change gives 1.28. The values were 1.0 eV off, and the worst, one each of TiO₂ and ZnO, 2.5 eV. Three changes of channel on silica were 0.95 eV off, against 0.57. Six conduction edges by internal photoemission were from 0.4 eV too low to 1.4 eV too high. These figures are from before hydrogen was tethered to the anions in the melt. The channel's gap, which the barrier for electrons subtracts, is unchecked, as are the density, the permittivity and the bonds.", "properties": {}}, "caveats": ["By our own rule, a cell is partly crystallised if its cations' strongest Bragg peak is over half a perfect crystal's. Glassy ones have 0.15 to 0.4 of it, and some lie between.", "The hybrid's gaps of these glasses can miss those of real films by about 2 eV either way. Silica's is 9.9 eV against a measured 8.9 (Afanas'ev and Stesmans, 2000)."], "quench_ps": 13.8, "partly_crystallised": false, "density_g_cm3": 4.024, "optical_permittivity_zz": 3.195, "gap_ev": {"r2scan": 2.273, "hse06": 3.271, "dielectric_dependent_pbe0": 4.576, "dielectric_dependent_pbe0_with_vibrations": 4.236}, "cations": {"Ga": {"anions_around": 4.122, "median_bond_angstrom": 1.895}, "Si": {"anions_around": 4.0, "median_bond_angstrom": 1.645}}, "largest_force_left_ev_angstrom": 0.015, "structure_from_learned_potential": {"lattice_angstrom": [[12.15, 0.0, 0.0], [0.0, 12.15, 0.0], [0.0, 0.0, 12.15]], "sites_fractional": [["O", 0.6372, 0.8768, 0.9111], ["O", 0.8761, 0.2887, 0.2872], ["Si", 0.3076, 0.013, 0.8157], ["O", 0.8753, 0.8264, 0.1892], ["Ga", 0.8043, 0.596, 0.3493], ["O", 0.2957, 0.2914, 0.5349], ["O", 0.6822, 0.3263, 0.1574], ["Ga", 0.9065, 0.5604, 0.9981], ["Ga", 0.2227, 0.7168, 0.5572], ["O", 0.5149, 0.3674, 0.5396], ["O", 0.5239, 0.7439, 0.5222], ["O", 0.687, 0.8885, 0.5549], ["Ga", 0.8276, 0.5126, 0.6022], ["Ga", 0.9278, 0.3644, 0.1727], ["O", 0.1939, 0.3205, 0.9623], ["Ga", 0.8668, 0.1566, 0.0218], ["O", 0.6578, 0.1703, 0.3065], ["Si", 0.0279, 0.0838, 0.6356], ["O", 0.6823, 0.5043, 0.5791], ["Ga", 0.1484, 0.3246, 0.5841], ["O", 0.2516, 0.6165, 0.1742], ["O", 0.7009, 0.2265, 0.7113], ["O", 0.9007, 0.6003, 0.6984], ["Ga", 0.8903, 0.7241, 0.7956], ["N", 0.0102, 0.4918, 0.9018], ["O", 0.8971, 0.8633, 0.5469], ["Ga", 0.7129, 0.3942, 0.0219], ["O", 0.4889, 0.3865, 0.2154], ["N", 0.119, 0.3738, 0.4408], ["O", 0.0614, 0.4336, 0.1441], ["O", 0.0076, 0.2739, 0.8513], ["Ga", 0.7834, 0.8625, 0.4367], ["Ga", 0.8118, 0.9413, 0.6482], ["O", 0.4027, 0.0149, 0.9192], ["O", 0.2439, 0.6584, 0.9478], ["O", 0.7495, 0.1263, 0.1141], ["Ga", 0.2983, 0.9232, 0.0044], ["Ga", 0.8308, 0.3603, 0.4078], ["O", 0.7818, 0.2844, 0.9449], ["N", 0.0512, 0.0059, 0.7536], ["Ga", 0.8239, 0.2328, 0.6281], ["O", 0.2498, 0.6635, 0.6993], ["Ga", 0.5839, 0.1215, 0.7008], ["Si", 0.4289, 0.7863, 0.4317], ["N", 0.2599, 0.8767, 0.8431], ["O", 0.8425, 0.6907, 0.9435], ["Ga", 0.265, 0.3474, 0.3903], ["N", 0.3121, 0.707, 0.437], ["Ga", 0.341, 0.6936, 0.0689], ["O", 0.836, 0.4625, 0.0867], ["Ga", 0.1269, 0.8623, 0.752], ["O", 0.6783, 0.3872, 0.3955], ["Ga", 0.0521, 0.5113, 0.4403], ["Ga", 0.9874, 0.4007, 0.7726], ["O", 0.4933, 0.7658, 0.3161], ["O", 0.996, 0.8868, 0.9816], ["O", 0.6856, 0.0039, 0.7298], ["O", 0.3094, 0.4731, 0.3128], ["O", 0.4018, 0.2619, 0.9327], ["N", 0.0195, 0.6551, 0.0661], ["O", 0.1048, 0.4442, 0.6846], ["Ga", 0.2546, 0.6174, 0.3333], ["Ga", 0.9408, 0.9779, 0.8656], ["O", 0.647, 0.738, 0.7119], ["O", 0.8179, 0.2255, 0.4784], ["O", 0.9652, 0.2624, 0.0718], ["Ga", 0.4899, 0.5497, 0.9697], ["Si", 0.6523, 0.1902, 0.175], ["O", 0.2091, 0.0015, 0.0891], ["N", 0.8889, 0.504, 0.4463], ["O", 0.0198, 0.8652, 0.3454], ["Ga", 0.0667, 1.0, 0.0714], ["Si", 0.9283, 0.9255, 0.2653], ["O", 0.3753, 0.8315, 0.0853], ["Ga", 0.3182, 0.7226, 0.8252], ["Ga", 0.0953, 0.1519, 0.8411], ["Ga", 0.476, 0.1413, 0.9773], ["N", 0.0522, 0.722, 0.7961], ["O", 0.8885, 0.0927, 0.6436], ["O", 0.6151, 0.4759, 0.9522], ["O", 0.3198, 0.2862, 0.1379], ["Si", 0.5901, 0.8114, 0.6161], ["O", 0.1396, 0.8398, 0.5943], ["N", 0.696, 0.5757, 0.2433], ["Ga", 0.0863, 0.6031, 0.6911], ["Ga", 0.6296, 0.4371, 0.2556], ["O", 0.5395, 0.5431, 0.4092], ["Ga", 0.599, 0.6641, 0.3318], ["Ga", 0.7897, 0.1264, 0.359], ["O", 0.3836, 0.2456, 0.339], ["N", 0.8388, 0.8722, 0.7889], ["O", 0.3188, 0.029, 0.6868], ["Si", 0.7282, 0.9478, 0.848], ["O", 0.3609, 0.4549, 0.0201], ["N", 0.8268, 0.9806, 0.3488], ["N", 0.4559, 0.6763, 0.8831], ["O", 0.4994, 0.8863, 0.6802], ["N", 0.5163, 0.1739, 0.1327], ["O", 0.097, 0.6216, 0.5407], ["O", 0.8804, 0.3726, 0.6619], ["O", 0.7409, 0.7231, 0.4008], ["Ga", 0.4394, 0.2416, 0.5202], ["Ga", 0.0382, 0.8958, 0.4899], ["Ga", 0.7211, 0.1833, 0.857], ["O", 0.9764, 0.0222, 0.1872], ["Ga", 0.5683, 0.7656, 0.8385], ["N", 0.5052, 0.1173, 0.574], ["O", 0.0994, 0.5987, 0.3224], ["O", 0.2323, 0.1107, 0.8638], ["O", 0.4611, 0.605, 0.1156], ["N", 0.8029, 0.056, 0.9041], ["O", 0.5757, 0.1404, 0.8598], ["O", 0.0091, 0.093, 0.9627], ["Ga", 0.0542, 0.3589, 0.987], ["Ga", 0.9231, 0.778, 0.0579], ["O", 0.0822, 0.2058, 0.6578], ["Si", 0.5983, 0.4543, 0.489], ["Ga", 0.4227, 0.9868, 0.5875], ["Ga", 0.3769, 0.4896, 0.1747], ["Ga", 0.0956, 0.6394, 0.926], ["Ga", 0.097, 0.5782, 0.1717], ["Si", 0.3162, 0.3264, 0.0061], ["Si", 0.4301, 0.2592, 0.2106], ["O", 0.0627, 0.0407, 0.5177], ["O", 0.3943, 0.9103, 0.4634]]}, "structure_after_r2scan": {"lattice_angstrom": [[12.338, -0.098, -0.358], [-0.098, 11.921, 0.02], [-0.358, 0.02, 12.057]], "sites_fractional": [["O", 0.6494, 0.8764, 0.9051], ["O", 0.8722, 0.2792, 0.2924], ["Si", 0.3121, 0.0133, 0.8087], ["O", 0.8763, 0.8193, 0.1821], ["Ga", 0.7928, 0.5992, 0.335], ["O", 0.2966, 0.2901, 0.5394], ["O", 0.6705, 0.3311, 0.1568], ["Ga", 0.9121, 0.5493, 0.9961], ["Ga", 0.2203, 0.7221, 0.5598], ["O", 0.5183, 0.3693, 0.5398], ["O", 0.5371, 0.7414, 0.5035], ["O", 0.6923, 0.8962, 0.5464], ["Ga", 0.8282, 0.5191, 0.5922], ["Ga", 0.9257, 0.3534, 0.1762], ["O", 0.1699, 0.269, 0.9711], ["Ga", 0.8742, 0.1117, 0.0579], ["O", 0.6625, 0.1686, 0.3075], ["Si", 0.0285, 0.0891, 0.639], ["O", 0.684, 0.5167, 0.567], ["Ga", 0.1515, 0.3282, 0.5899], ["O", 0.2505, 0.6231, 0.1854], ["O", 0.7136, 0.233, 0.7245], ["O", 0.9041, 0.608, 0.6892], ["Ga", 0.8937, 0.7252, 0.7936], ["N", 0.0144, 0.4822, 0.9062], ["O", 0.8977, 0.87, 0.5421], ["Ga", 0.7127, 0.4114, 0.0321], ["O", 0.4712, 0.3775, 0.2122], ["N", 0.1154, 0.3751, 0.4449], ["O", 0.0611, 0.4146, 0.148], ["O", 0.9943, 0.2637, 0.8453], ["Ga", 0.7839, 0.8697, 0.4288], ["Ga", 0.8162, 0.9472, 0.6472], ["O", 0.404, 0.0244, 0.9203], ["O", 0.2484, 0.6599, 0.9502], ["O", 0.7369, 0.1312, 0.1083], ["Ga", 0.3101, 0.9259, 0.0056], ["Ga", 0.8215, 0.3614, 0.4059], ["O", 0.7794, 0.33, 0.9339], ["N", 0.0541, 0.0045, 0.7524], ["Ga", 0.8242, 0.2354, 0.6344], ["O", 0.2455, 0.6693, 0.7039], ["Ga", 0.5933, 0.1355, 0.7126], ["Si", 0.4271, 0.7845, 0.426], ["N", 0.2589, 0.882, 0.8487], ["O", 0.8486, 0.6821, 0.9379], ["Ga", 0.2563, 0.346, 0.3982], ["N", 0.3112, 0.7086, 0.4468], ["Ga", 0.3327, 0.6957, 0.0823], ["O", 0.8432, 0.4709, 0.1059], ["Ga", 0.1258, 0.8624, 0.7535], ["O", 0.6718, 0.3873, 0.3909], ["Ga", 0.0455, 0.5123, 0.4381], ["Ga", 0.989, 0.3982, 0.7709], ["O", 0.4696, 0.7547, 0.3042], ["O", 0.0001, 0.8804, 0.9831], ["O", 0.6917, 0.0109, 0.732], ["O", 0.3038, 0.4674, 0.3188], ["O", 0.3878, 0.2757, 0.9526], ["N", 0.0271, 0.648, 0.0659], ["O", 0.1066, 0.4467, 0.6914], ["Ga", 0.253, 0.6135, 0.3428], ["Ga", 0.9523, 0.9836, 0.865], ["O", 0.6644, 0.734, 0.7015], ["O", 0.8134, 0.2279, 0.4831], ["O", 0.9475, 0.2472, 0.0734], ["Ga", 0.5128, 0.5945, 0.971], ["Si", 0.6464, 0.1907, 0.1763], ["O", 0.2198, 0.9773, 0.1046], ["N", 0.8839, 0.5086, 0.4347], ["O", 0.0234, 0.8803, 0.3389], ["Ga", 0.0811, 0.9878, 0.0717], ["Si", 0.9237, 0.9256, 0.2568], ["O", 0.3961, 0.8271, 0.0737], ["Ga", 0.3193, 0.7295, 0.8308], ["Ga", 0.1105, 0.1624, 0.8536], ["Ga", 0.477, 0.1565, 0.9777], ["N", 0.0539, 0.7209, 0.7996], ["O", 0.8907, 0.0954, 0.6454], ["O", 0.6258, 0.5107, 0.9662], ["O", 0.3072, 0.2426, 0.1497], ["Si", 0.6063, 0.8059, 0.6024], ["O", 0.1371, 0.8442, 0.5933], ["N", 0.6762, 0.5796, 0.233], ["Ga", 0.0855, 0.607, 0.6907], ["Ga", 0.6095, 0.439, 0.2518], ["O", 0.5322, 0.5375, 0.3937], ["Ga", 0.5884, 0.6683, 0.3242], ["Ga", 0.7996, 0.1342, 0.3547], ["O", 0.3907, 0.2358, 0.3512], ["N", 0.8452, 0.8771, 0.7891], ["O", 0.3332, 0.0013, 0.6815], ["Si", 0.7393, 0.9513, 0.8488], ["O", 0.2777, 0.4355, 0.0554], ["N", 0.8271, 0.984, 0.3337], ["N", 0.4641, 0.6908, 0.862], ["O", 0.5165, 0.8719, 0.6734], ["N", 0.5119, 0.167, 0.1387], ["O", 0.0943, 0.6246, 0.5392], ["O", 0.8823, 0.3797, 0.6537], ["O", 0.7355, 0.7299, 0.3881], ["Ga", 0.4394, 0.2415, 0.5144], ["Ga", 0.0357, 0.9045, 0.4885], ["Ga", 0.7359, 0.1989, 0.8791], ["O", 0.9646, 0.022, 0.1647], ["Ga", 0.5703, 0.7823, 0.8104], ["N", 0.5098, 0.1231, 0.5841], ["O", 0.1001, 0.5938, 0.3209], ["O", 0.2445, 0.1236, 0.8267], ["O", 0.444, 0.5902, 0.1038], ["N", 0.8156, 0.0596, 0.9147], ["O", 0.5849, 0.159, 0.8722], ["O", 0.0353, 0.0863, 0.9639], ["Ga", 0.0397, 0.3397, 0.9892], ["Ga", 0.9291, 0.7684, 0.0549], ["O", 0.0829, 0.2132, 0.6622], ["Si", 0.5962, 0.4553, 0.4825], ["Ga", 0.4386, 0.9855, 0.5868], ["Ga", 0.3596, 0.4813, 0.1763], ["Ga", 0.1005, 0.634, 0.9293], ["Ga", 0.1016, 0.5631, 0.1716], ["Si", 0.2884, 0.3042, 0.0265], ["Si", 0.4245, 0.2422, 0.2187], ["O", 0.0558, 0.0523, 0.5172], ["O", 0.4089, 0.9132, 0.4571]]}, "run_times": ["r²SCAN and HSE06 on the channel in our DFT code, 2 runs (3 to 12 atoms): 17 to 235 s each on 16 vCPUs (AMD EPYC, Intel Xeon).", "melt, quench and vibrations of the glass with PET-MAD, 6 runs (125 atoms): 1,916 to 2,799 s each on 4 vCPUs (AMD EPYC).", "r²SCAN relaxation of the glass in our DFT code, 6 runs (125 atoms): 270 to 774 s each on 16 vCPUs (AMD EPYC, Intel Xeon).", "levels of the glass in our DFT code, once with HSE06 and twice with dielectric-dependent PBE0, 6 runs (125 atoms): 382 to 780 s each on 16 vCPUs (AMD EPYC).", "melt and quench of the film with PET-MAD, 16 runs (183 atoms): 1,636 to 3,829 s each on 4 vCPUs (AMD EPYC, Intel Xeon).", "relaxation of the sheet on the film with PET-MAD and D3, 16 runs (219 atoms): 461 to 968 s each on 4 vCPUs (AMD EPYC, Intel Xeon).", "r²SCAN+rVV10 relaxation of the stack in our DFT code, 16 runs (219 atoms): 124 to 299 s each on 16 vCPUs (AMD EPYC, Intel Xeon)."]}